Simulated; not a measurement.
{"formula": "La3Ag2Zn", "space_group": "P4/mmm", "property": "orbital make-up of the electronic states", "method": {"name": "r²SCAN, with Löwdin's projections of the states", "program": "our DFT code", "known_error": "In our tests on 61 crystals, our DFT code and VASP agreed within 0.05 eV on a centre and 1 point on a share nine times in ten, but another choice of orbitals often changes a share by 10 to 60% of itself, and typically moves a centre by 0.1 eV, or by 0.3 for an early metal's d and 0.7 for a metal's p."}, "notes": ["Our DFT code projects the states on free atoms' orbitals, made orthogonal by Löwdin's method, and our own script averages over energy, so counts and shares are approximate.", "A shell's centre is the mean energy of the middle 80% of its filled states, over all its element's atoms, and its marks are the means around their 10% and 90% points. Its count includes its share of the bonds, so a formally empty shell has one too.", "In our tests against measurement (in arXiv:1505.05245 and arXiv:2007.11150), r²SCAN put the d states of Zn and Cd 1.6 to 3.2 eV too high.", "Energies are from the Fermi level, and states are counted down to −12 eV, or −17 for La 5d and Zn 3d. A shell may have gaps between its marks, so its centre is a mean and needn't be a level. Weight in a distant band can pull a mark far out, and the centre too.", "Densities of states are of both spins, and are converged to about 5%, except beside narrow peaks and in dips. Those at the Fermi level are averaged over about 0.1 eV, so beside a steep edge they take in its tail.", "The rest of the states lies in shells that aren't named, such as most elements' outer s, or in no orbital, as between the atoms. Most metals' empty p shells aren't projected on, so their neighbours' counts and shares take in part of that weight.", "The d shell of La is wide enough to take in part of the neighbours' states, so its weight in the filled states and at the Fermi level can be too high.", "The f shell of La is empty in the free atom, so its count is mixed in from other states, and its weight in the filled states and at the Fermi level depends much on the projection."], "values": {"filled_shells": {"La 5d": {"electrons_per_atom": 2.4, "centre_eV": -1.64, "lower_mark_eV": -4.7, "upper_mark_eV": -0.2}, "La 4f": {"electrons_per_atom": 0.1, "centre_eV": -1.28, "lower_mark_eV": -4.9, "upper_mark_eV": -0.1}, "Ag 4d": {"electrons_per_atom": 9.7, "centre_eV": -5.06, "lower_mark_eV": -5.3, "upper_mark_eV": -4.7}, "Zn 3d": {"electrons_per_atom": 9.9, "centre_eV": -7.14, "lower_mark_eV": -7.2, "upper_mark_eV": -7.1}}, "states_at_the_fermi_level_per_eV_per_atom": 0.78, "mean_states_per_eV_per_atom_in_ranges_from_the_fermi_level": {"−1.5 to 0 eV": 0.7, "−0.3 to 0 eV": 0.77, "0 to 0.3 eV": 1.09, "0 to 1.5 eV": 1.29}, "shares_at_the_fermi_level_percent": {"La 5d": 72, "La 4f": 7, "Ag 4d": 3, "the rest": 18}, "states_at_the_fermi_level_per_eV_per_atom_of_its_element": {"La 5d": 1.13, "La 4f": 0.11, "Ag 4d": 0.068, "Zn 3d": 0.021}}, "structure": {"cell": {"a": 3.804, "c": 11.31}, "sites": [["La", "1a", 0, 0, 0], ["La", "2g", 0, 0, 0.3414], ["Ag", "2h", 0.5, 0.5, 0.1702], ["Zn", "1d", 0.5, 0.5, 0.5]], "relaxed_in": "r²SCAN", "starting_structure": "a calculated one from the Alexandria database"}, "ground_state": {"method": "r²SCAN", "program": "our DFT code", "energy_above_hull_meV_per_atom": 2, "magnetic_order": "none"}, "notes_on_the_results": {"notes": ["Within 1.5 eV of the Fermi level the density of states, per eV and atom and averaged over about 0.1 eV, is highest (2.57) at the upper end of that range. Within 1.5 eV of the Fermi level it is lowest (0.32) at the lower end of that range."]}, "run_times": {"this_property": ["Our DFT code, r²SCAN single point with density of states (6 atoms, 324 k-points, 1,734-point k-mesh for the density of states): 36 s on 4 vCPUs (AMD EPYC)."]}}